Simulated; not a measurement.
{"formula": "Sr2PtZrO6", "space_group": "Fm-3m", "property": "lattice thermal conductivity", "of": {"temperature_K": 300}, "method": {"name": "harmonic phonons by finite displacements in r²SCAN", "program": "Our DFT code for the forces and phonopy 4.13 for the interpolation, with our own scripts for the force constants and sums", "known_error": "In our tests of r²SCAN, 11 of 136 crystals with a measured structure had an imaginary mode, and in 7 crystals whose lowest mode was at 20i to 73i cm⁻¹, VASP's lay within 9 cm⁻¹ of it."}, "notes": ["The values leave out spin–orbit coupling.", "The remaining notes are on the crystal's structure and ground state.", "In our tests on compounds of Rh, Ir, Pd, Pt or Au with oxygen or a halogen, the gap in r²SCAN was typically 30 to 50% narrower than HSE06's, which may itself be too wide.", "With spin–orbit coupling a gap in r²SCAN is usually too narrow, so it needn't be nearer the real one than the gap without."], "caution": "Some of these results are doubtful; see the notes after them.", "structure": {"cell": {"a": 8.078}, "sites": [["Sr", "8c", 0.25, 0.25, 0.25], ["Pt", "4a", 0, 0, 0], ["Zr", "4b", 0.5, 0.5, 0.5], ["O", "24e", 0.246, 0, 0]], "relaxed_in": "r²SCAN", "starting_structure": "a calculated one from the Alexandria database"}, "values": {"conductivity_W_per_m_K": null}, "ground_state": {"method": "r²SCAN", "program": "our DFT code", "energy_above_hull_meV_per_atom": 0, "magnetic_order": "none"}, "notes_on_the_results": {"notes": ["No conductivity was calculated, since the Boltzmann equation needs every phonon to be real.", "There are imaginary modes at 3 of the 6 wavevectors that were calculated. The lowest calculated mode is 139i cm⁻¹ at Γ. It has 100% of its kinetic energy on O. O moves furthest. So the crystal would distort at 0 K, unless zero-point motion prevents it. Heat can make such a structure stable, which harmonic phonons can't show."]}, "run_times": {"this_property": ["Our DFT code, r²SCAN single point (10 atoms, 256 k-points): 6 s on 4 vCPUs (AMD EPYC).", "Our DFT code, r²SCAN single point, 24 runs: from 9 s (10 atoms, 256 k-points) to 40 s (40 atoms, 64 k-points) on 16 vCPUs (AMD EPYC), summing to 10 min.", "Our DFT code, r²SCAN DFPT permittivity and Born charges with their ground state (10 atoms, 5×5×5 k-mesh, further k-points of its own for the field's response): 23 s on 4 vCPUs (AMD EPYC).", "phonopy, phonon spectrum and thermal properties from given force constants (10 atoms): 3 s on 4 vCPUs (AMD EPYC).", "phonopy, phonon density of states from given force constants (10 atoms): 3 s on 4 vCPUs (AMD EPYC).", "Together these used 2.8 vCPU-hours."]}}